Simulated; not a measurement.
{"formula": "C10H18O4", "space_group": "P2_1/c", "property": "relaxed structure and formation energy", "method": {"name": "r²SCAN+rVV10", "program": "dft", "known_error": "On molecular and organic crystals with hydrogen in our tests, none with a Hubbard U, it put 14 formation energies 0.1 eV per atom below their measured enthalpies, and made volumes 5% too small, on average. Its competing phases and elements may have used any of our builds. Put on one zero, their energies agreed within 0.13 meV per atom in nine of ten, but about one magnetic run in fifty ended in another state."}, "notes": ["The hull is built from a list of measured and predicted phases of these elements, in the same method. Most of those were relaxed by a learned potential and then loosely by DFT, which in a few left the potential's cell as it was.", "The formation energy leaves out zero-point energy, which matters with so much hydrogen.", "The cohesive energy is relative to free atoms, and not to free molecules.", "An organic compound can lie far above the hull and still keep, since its bonds change only over high barriers.", "The groups are judged by their atoms' distances, and leave out bonds to metals.", "A label such as C1 counts that element's sites, in the structure's order.", "The formation energy is relative to graphite, H₂ molecules and O₂ molecules.", "Our list of phases has no other structure of this formula, so none was compared.", "In a crystal of molecules, the gap in r²SCAN+rVV10 was typically 35 to 45% narrower than by G₀W₀ in our tests."], "structure": {"cell": {"a": 10.75, "b": 4.937, "c": 9.461, "beta": 95.96}, "sites": [["C", "4e", 0.0281, 0.0455, 0.4333], ["C", "4e", 0.1483, 0.6031, 0.9108], ["C", "4e", 0.2088, 0.5089, 0.7808], ["C", "4e", 0.3214, 0.683, 0.7584], ["C", "4e", 0.3953, 0.5938, 0.6414], ["H", "4e", 0.0406, 0.5156, 0.1597], ["H", "4e", 0.0468, 0.2641, 0.4398], ["H", "4e", 0.1298, 0.6784, 0.4029], ["H", "4e", 0.1413, 0.5148, 0.6858], ["H", "4e", 0.2156, 0.5743, 1.0047], ["H", "4e", 0.2381, 0.2024, 0.2952], ["H", "4e", 0.2947, 0.6056, 0.2368], ["H", "4e", 0.3872, 0.6889, 0.8546], ["H", "4e", 0.4565, 0.185, 0.95], ["O", "4e", 0.3684, 0.1039, 0.065], ["O", "4e", 0.4921, 0.749, 0.1275]], "relaxed_in": "r²SCAN+rVV10", "before_relaxation": {"source": "a measured one from the Crystallography Open Database", "space_group": "P2_1/c", "cell": {"a": 10.909, "b": 5.013, "c": 9.791, "beta": 93.4}, "sites": [["C", "4e", 0.0311, 0.0473, 0.4369], ["C", "4e", 0.1459, 0.6092, 0.9085], ["C", "4e", 0.2113, 0.513, 0.7845], ["C", "4e", 0.3207, 0.6877, 0.7575], ["C", "4e", 0.3957, 0.5989, 0.6426], ["H", "4e", 0.0267, 0.5336, 0.1419], ["H", "4e", 0.0528, 0.234, 0.4485], ["H", "4e", 0.1238, 0.7049, 0.3949], ["H", "4e", 0.1542, 0.5143, 0.7047], ["H", "4e", 0.2027, 0.5992, 0.9885], ["H", "4e", 0.2389, 0.1691, 0.2997], ["H", "4e", 0.2914, 0.6329, 0.238], ["H", "4e", 0.3739, 0.6958, 0.8404], ["H", "4e", 0.4619, 0.187, 0.9441], ["O", "4e", 0.3703, 0.0991, 0.0723], ["O", "4e", 0.4896, 0.7465, 0.1235]]}}, "values": {"formation_energy_eV_per_atom": -0.422, "energy_above_hull_meV_per_atom": 78, "cohesive_energy_eV_per_atom": 4.5, "band_gap_eV": 5.67, "gap_is_direct": true, "least_direct_gap_eV": 5.67, "density_g_per_cm3": 1.34, "volume_Å3_per_atom": 7.8, "magnetic_order": "none", "covalent_groups_of_non_metals_per_formula_unit": {"C10H18O4": 1}, "dimensions_of_bonding": 0, "is_polar": false, "nearest_neighbours_Å": {"H–O": 1.02, "C–H": 1.09, "C–O": 1.23}, "neighbours": {"C1, C2, C3 and C4": "2 H at 1.09 to 1.10 Å (105 to 107° apart) and 2 C at 1.49 to 1.52 Å (C–C–C 111 to 115°)", "C5": "2 O at 1.23 and 1.32 Å (123° apart) and 1 C at 1.49 Å", "H1, H2, H3, H4, H5, H6, H7 and H8": "1 C at 1.09 to 1.10 Å", "H9": "1 O at 1.02 Å, facing 1 O at 1.57 Å (O–H···O 175°)", "O1": "1 C at 1.23 Å", "O2": "1 H at 1.02 Å and 1 C at 1.32 Å"}, "lowest_mixture_of_other_formulas": [{"formula": "CH4", "space_group": "I-43m", "share_of_atoms": 0.391, "formation_energy_eV_per_atom": -0.258, "structure_is_from": "the Materials Project"}, {"formula": "H2O", "space_group": "R-3", "share_of_atoms": 0.375, "formation_energy_eV_per_atom": -1.067, "structure_is_from": "the Materials Project"}, {"formula": "C", "share_of_atoms": 0.234}], "energy_above_that_mixture_meV_per_atom": 78}, "measured": ["Measured at 120 K: a = 10.909 Å, b = 5.013 Å, c = 9.791 Å and β = 93.40° (Bhattacharya et al., Crystal Growth & Design, 2013; COD 4508033). The relaxed volume is 6.6% smaller. In the measured cell, the relaxed fractional coordinates put every atom but H within 0.08 Å of its measured place, and every H within 0.25 Å. A measured place of H is often rough, above all where it was found with X-rays, which hardly see H and put it too near the atom that it is bonded to."], "notes_on_the_results": {"notes": ["DFT reaches this structure both by itself and after a learned potential has taken the relaxation's first steps. No distortion of lower symmetry was looked for, except any that an order of spins or orbitals brings, so the crystal may be unstable against one.", "Its volume ends 7% smaller than in the measured structure from which it began. The calculation leaves out thermal and zero-point expansion.", "The strongest bonds, judged by their lengths, form separate C₁₀H₁₈O₄ groups, and the shortest contact between those is H–O at 1.57 Å. Between atoms other than H it is O–O at 2.58 Å.", "No moments survive from a start with parallel spins.", "The band gap is direct, at a point near k = (0.5, 0.36, 0). The valence bands are as high at the zone-boundary point k = (0.5, 0.5, 0), to within 0.01 eV. Here k is in the reciprocal axes of the conventional cell."]}, "run_times": {"relaxation_and_ground_state": ["The learned potential PET-MAD, first guess at the structure, which DFT may not use (64 atoms): 22 s on 4 vCPUs (AMD EPYC).", "r²SCAN+rVV10 single point, 2 runs (64 atoms, 24 k-points, spin-polarised): 18 to 20 s each on 16 vCPUs (Intel Xeon).", "r²SCAN+rVV10 relaxation, 5 runs (64 atoms): from 12 s (24 k-points, 2 steps) to 39 s (24 k-points, 13 steps) on 16 vCPUs (Intel Xeon), summing to 98 s.", "r²SCAN+rVV10 single point with band energies, 3 runs (64 atoms, 24 k-points): from 12 s (bands at 25 k-points) to 17 s (bands at 72 k-points) on 16 vCPUs (Intel Xeon), summing to 43 s.", "Together these used 49 vCPU-minutes."]}}